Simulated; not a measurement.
{"formula": "Bi3FeMo2O12", "space_group": "C2/c", "property": "relaxed structure and ground state", "method": {"name": "B3LYP", "program": "dft", "in_general": "The crystal is relaxed with density functional theory in a plane-wave PAW code, using B3LYP, a hybrid functional that was fitted to molecules, with a fifth of exact exchange, with spin. DFT starts from a learned potential's guess (PET-MAD or PET-OMat) where that lies near the starting structure, and from the starting structure too where the guess goes far. A few collinear magnetic orders are tried wherever a moment survives, and the relaxation keeps the starting symmetry unless such an order lowers it. All this is at 0 K, for perfectly ordered crystals, without zero-point energy, spin–orbit coupling, a Hubbard U or long-range dispersion forces. Here r²SCAN relaxes each crystal first and searches its magnetic orders. B3LYP then relaxes it again on a coarser k-mesh, and its energy is corrected to the usual mesh by the change that r²SCAN shows between the two. In HSE06, where we tested it, that leaves an error of about 2 meV per atom in an insulator, and up to 20 in a metal. Where both functionals give a crystal no moments and a gap of over 0.15 eV, and r²SCAN shows that the coarser mesh displaces its structure, that is corrected in the same way.", "caveats": ["Spin–orbit coupling, which is left out, may narrow this gap. In our tests on 266 insulators with bismuth, pooled over methods from PBE and r²SCAN to hybrids and G₀W₀, it took 0.45 eV off the gap in the median, and up to 1.7."]}, "values": {"volume_Å3_per_atom": 14.49, "density_g_per_cm3": 6.79, "formation_energy_eV_per_atom": -1.763, "band_gap_eV": 3.84, "least_direct_gap_eV": 3.84, "magnetic_order": "antiferromagnetic", "net_spin_moment_μB_per_formula_unit": 0.0, "largest_atomic_spin_moment_μB": 3.82}, "structure": {"cell": {"a": 17.118, "b": 11.946, "c": 5.348, "beta": 107.49}, "sites": [["Bi", "4e", 0, 0.1618, 0.25], ["Bi", "8f", 0.1508, 0.3906, 0.4041], ["Fe", "4e", 0, 0.6196, 0.25], ["Mo", "8f", 0.1693, 0.1295, 0.9312], ["O", "8f", 0.0482, 0.3005, 0.5229], ["O", "8f", 0.0879, 0.4574, -0.0008], ["O", "8f", 0.0935, 0.0507, 0.711], ["O", "8f", 0.1165, 0.2092, 0.1233], ["O", "8f", 0.2147, 0.2119, 0.7425], ["O", "8f", 0.2478, 0.0451, 0.1416]], "relaxed_in": "B3LYP", "starting_structure": "a calculated one from the Materials Project", "before_relaxation": {"space_group": "C2/c", "cell": {"a": 17.137, "b": 11.834, "c": 5.348, "beta": 107.61}, "sites": [["Bi", "4e", 0, 0.1559, 0.25], ["Bi", "8f", 0.1519, 0.3876, 0.41], ["Fe", "4e", 0, 0.6181, 0.25], ["Mo", "8f", 0.1681, 0.1284, 0.9244], ["O", "8f", 0.0498, 0.2967, 0.5293], ["O", "8f", 0.0879, 0.4585, 0.0076], ["O", "8f", 0.0904, 0.0475, 0.6969], ["O", "8f", 0.1158, 0.2095, 0.1231], ["O", "8f", 0.2167, 0.2124, 0.737], ["O", "8f", 0.247, 0.0416, 0.1417]]}}, "notes_on_the_results": {"notes": ["Relaxed Bi₃FeMo₂O₁₂: space group C2/c, 36 atoms in the primitive cell, 14.49 Å³ per atom, 6.79 g/cm³", "Neighbours: Bi1 has 6 O (2 at 2.20, 2 at 2.36 and 2 at 2.83 Å) [2 more O at 3.04 Å]. Bi2 has 8 O (3 at 2.25 to 2.31 and 5 at 2.60 to 2.92 Å). Fe has 4 O at 1.92 Å [FeO₄ tetrahedron, angles 101 to 123°]. Mo has 4 O at 1.74 to 1.83 Å [MoO₄ tetrahedron, angles 106 to 114°]. O1 and O2 have 1 Fe at 1.92 Å and 2 Bi at 2.20 to 2.31 Å. O3 has 1 Mo at 1.74 Å and 1 Bi at 2.83 Å (Mo–O–Bi 116°). O4 and O6 have 1 Mo at 1.78 to 1.83 Å and 2 Bi at 2.36 to 2.64 Å. O5 has 1 Mo at 1.75 Å and 2 Bi at 2.80 and 2.92 Å. The shortest Bi–Fe distance is 3.60 Å, Bi–Bi 3.68 Å, Bi–Mo 3.80 Å, Mo–Mo 3.90 Å and Fe–Fe 3.91 Å.", "Formation energy: −1.763 eV per atom, from rhombohedral Bi (space group R-3m), ferromagnetic bcc Fe (space group Im-3m), bcc Mo (space group Im-3m) and O₂ molecules.", "Magnetism: undecided, since B3LYP can't rank its best parallel and opposed orders. The results here are for the one that is antiferromagnetic, with no net moment. Spins are opposed in half of the Fe–Fe pairs at 3.91 Å and in all at 5.35 Å. The spins form (1 1 −1) layers 1.3 to 3.6 Å apart, two up and two down. The moments within atomic spheres, whose radii are about 0.4 of each atom's shortest bond and so grow with it, are Fe ±3.82, O1 ±0.14, O2 ±0.14 μB. r²SCAN searched the magnetic orders from ten collinear starts, and its best with opposed spins was then relaxed in B3LYP, as were parallel spins. In B3LYP it lies 6.4 meV per Fe below them, give or take 72 on these k-meshes, which is too little to rank them. The order that can't be ranked against this one has a net moment. So that difference isn't given as the energy between orders. In r²SCAN itself, the best order with opposed spins lies 6.4 meV per Fe below parallel spins.", "r²SCAN had relaxed the crystal to 13.82 Å³ per atom.", "Band gap (B3LYP): 3.84 eV, direct. That is in the zone of the magnetic cell, which is twice as large as the crystal's primitive cell and folds its bands. Spin–orbit coupling, which is left out, may narrow this gap. In our tests on 266 insulators with bismuth, pooled over methods from PBE and r²SCAN to hybrids and G₀W₀, it took 0.45 eV off the gap in the median, and up to 1.7. On this structure r²SCAN's gap is 2.26 eV, and its least direct gap is 2.28 eV."]}, "run_times": {"this_calculation": ["The learned potential PET-OMat, first guess at the structure, which DFT may not use (36 atoms): 9 s on 4 vCPUs (Intel Xeon).", "r²SCAN single point, 7 runs: from 9 s (36 atoms, 12 k-points, light settings) to 47 s (72 atoms, 6 k-points, spin-polarised, light settings) on 4 vCPUs, summing to 3.2 min.", "r²SCAN single point, 12 runs (spin-polarised): from 7 s (36 atoms, 16 k-points, light settings) to 95 s (72 atoms, 48 k-points) on 16 vCPUs, summing to 6.2 min.", "r²SCAN single point (72 atoms, 48 k-points, spin-polarised): 7 s on one H100 GPU.", "r²SCAN relaxation (36 atoms, 24 k-points, spin-polarised, 9 steps): 5 s on one H100 GPU.", "B3LYP single point (72 atoms, 2 k-points, spin-polarised): 70 s on 32 vCPUs (AMD EPYC).", "B3LYP single point (36 atoms, 12 k-points, spin-polarised): 68 s on 16 vCPUs (AMD EPYC).", "PBEsol+U single point (72 atoms, 8 k-points, spin-polarised): 18 s on 16 vCPUs (AMD EPYC).", "PBEsol+U single point (36 atoms, 9 k-points, spin-polarised): 11 s on 4 vCPUs (AMD EPYC).", "B3LYP single point (72 atoms, 2 k-points, spin-polarised): 10 min on 32 vCPUs (Intel Xeon).", "B3LYP single point (36 atoms, 12 k-points, spin-polarised): 4.2 min on 16 vCPUs (AMD EPYC).", "B3LYP relaxation (36 atoms, 12 k-points, spin-polarised, 8 steps): 4.6 min on 16 vCPUs (AMD EPYC).", "B3LYP relaxation (72 atoms, 2 k-points, spin-polarised, 8 steps): 2.8 min on 32 vCPUs (Intel Xeon).", "r²SCAN single point with band energies, 2 runs (72 atoms, 48 k-points, spin-polarised): 2.5 min (bands at 37 k-points) and 2.6 min (bands at 44 k-points) on 16 vCPUs (AMD EPYC).", "B3LYP single point with band energies (72 atoms, 8 k-points, bands at 3 k-points, spin-polarised): 2.9 min on 32 vCPUs (AMD EPYC).", "Together these used 15 vCPU-hours and 12 s of an H100."]}}